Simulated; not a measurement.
{"formula": "MgFe2Rh3", "space_group": "P4/mmm", "property": "relaxed structure and formation energy", "method": {"name": "r²SCAN", "program": "dft", "known_error": "On magnetic metals in our tests, it missed measured formation enthalpies by 0.08 eV per atom and volumes by 2% on average. Its competing phases and elements may have used any of our builds. Put on one zero, their energies agreed within 0.13 meV per atom in nine of ten, but about one magnetic run in fifty ended in another state."}, "notes": ["A learned potential took the relaxation's first steps, and DFT finished it. No distortion of lower symmetry was looked for, except any that an order of spins or orbitals brings, so the crystal may be unstable against one.", "The hull is built from a list of measured and predicted phases of these elements, in the same method. Most of those were relaxed by a learned potential and then loosely by DFT, which in a few left the potential's cell as it was.", "In our tests the cohesive energies of 22 transition metals missed by 0.4 eV per atom on average, and a compound carries its elements' errors in proportion.", "The states at the Fermi level are averaged over about 0.1 eV.", "A label such as Rh1 counts that element's sites, in the structure's order.", "The formation energy is relative to hcp Mg, ferromagnetic bcc Fe and fcc Rh.", "Our list of phases has no other structure of this formula, so none was compared.", "r²SCAN puts the magnetic metals Cr, Fe and Co too low in energy beside many of their compounds, so one that has been made can seem unstable, most of all where that element is among its competing phases. In our tests, the formation energies of CoSb, Co₂P, Zr₂Co, HfCo₂, FeGe, FeSi and Cr₃Si lay about 0.1 to 0.2 eV per atom above measured ones, but those of Pt's alloys with Cr or Fe (CrPt₃, FePt, FePt₃ and Fe₃Pt) lay about as far below.", "The calculation leaves out spin–orbit coupling, which is strong on Rh, and can change or remove the moments, and with them the order and any gap.", "r²SCAN can give a metal moments that are too large, or that the real one lacks, and can choose the wrong order."], "structure": {"cell": {"a": 3.021, "c": 9.136}, "sites": [["Mg", "1a", 0, 0, 0], ["Fe", "2g", 0, 0, 0.3339], ["Rh", "1d", 0.5, 0.5, 0.5], ["Rh", "2h", 0.5, 0.5, 0.1824]], "relaxed_in": "r²SCAN", "before_relaxation": {"source": "a calculated one from the Alexandria database", "space_group": "P4/mmm", "cell": {"a": 3.031, "c": 9.25}, "sites": [["Mg", "1a", 0, 0, 0], ["Fe", "2g", 0, 0, 0.3351], ["Rh", "1d", 0.5, 0.5, 0.5], ["Rh", "2h", 0.5, 0.5, 0.1816]]}}, "values": {"formation_energy_eV_per_atom": -0.374, "energy_above_hull_meV_per_atom": 0, "cohesive_energy_eV_per_atom": 4.93, "band_gap_eV": 0.0, "states_at_fermi_level_per_eV_per_atom": 0.13, "unenhanced_sommerfeld_coefficient_mJ_per_K2_per_mol_of_atoms": 0.3, "density_g_per_cm3": 8.86, "volume_Å3_per_atom": 13.9, "magnetic_order": "ferromagnetic", "kind_of_order_is_decided_in_this_method": true, "net_moment_μB_per_formula_unit": 9.17, "dimensions_of_bonding": 3, "is_polar": false, "nearest_neighbours_Å": {"Fe–Rh": 2.55, "Mg–Rh": 2.71}, "neighbours": {"Mg": "8 Rh at 2.71 Å, 4 Mg at 3.02 Å and 2 Fe at 3.05 Å", "Fe": "8 Rh (4 at 2.55 and 4 at 2.62 Å), 5 Fe (4 at 3.02 and 1 at 3.04 Å) and 1 Mg at 3.05 Å", "Rh1": "8 Fe at 2.62 Å and 6 Rh (2 at 2.90 and 4 at 3.02 Å)", "Rh2": "4 Fe at 2.55 Å, 4 Mg at 2.71 Å and 5 Rh (1 at 2.90 and 4 at 3.02 Å)"}, "lowest_mixture_of_other_formulas": [{"formula": "MgFe3Rh4", "space_group": "R-3m", "share_of_atoms": 0.667, "formation_energy_eV_per_atom": -0.345, "structure_is_by_analogy": true}, {"formula": "MgFeRh2", "space_group": "P4/mmm", "share_of_atoms": 0.333, "formation_energy_eV_per_atom": -0.41, "structure_is_from": "OQMD"}], "energy_above_that_mixture_meV_per_atom": -7}, "notes_on_the_results": {"notes": ["The relaxed crystal is itself among the listed phases, one from Alexandria."]}, "run_times": {"relaxation_and_ground_state": ["The learned potential PET-OMat, first guess at the structure, which DFT may not use (6 atoms): 8 s on 4 vCPUs (AMD EPYC).", "r²SCAN single point, 17 runs: from 6 s (6 atoms, 128 k-points, spin-polarised) to 21 s (6 atoms, 1,024 k-points, spin-polarised) on 4 vCPUs (AMD EPYC), summing to 3.8 min.", "r²SCAN single point, 6 runs (spin-polarised): from 9 s (12 atoms, 300 k-points, light settings) to 27 s (24 atoms, 192 k-points, light settings) on 16 vCPUs (AMD EPYC), summing to 82 s.", "r²SCAN relaxation, 4 runs (spin-polarised): from 9 s (6 atoms, 432 k-points, 5 steps) to 20 s (12 atoms, 216 k-points, 6 steps) on 16 vCPUs (AMD EPYC), summing to 59 s.", "r²SCAN single point with band energies (6 atoms, 1,024 k-points, bands at 234 k-points, spin-polarised): 13 s on 16 vCPUs (AMD EPYC).", "Together these used 57 vCPU-minutes."]}}